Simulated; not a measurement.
{"formula": "LiCl", "space_group": "P6_3mc", "property": "electronic permittivity and Born charges", "method": {"name": "HSE06 perturbation theory, with the ions held, on the structure from r²SCAN", "program": "dft", "known_error": "In our tests of HSE06 on 19 crystals without moments, the electronic permittivity was typically 2% from the measured one, and at worst 35% too low."}, "notes": ["The indices and the reflectance, at normal incidence, hold well below the gap and above the vibrations, and the polarisability is by Clausius and Mossotti's relation. A single permittivity is a mean over directions, and the single index and the reflectance follow from the mean electronic permittivity. The principal indices are listed lowest first, and the birefringence is their spread.", "Tensors have x along a and y in the plane of a and b, and a Born tensor is that of the atom at its site's listed position, with a row for each direction of the field.", "The structure's stability wasn't tested in HSE06.", "The remaining notes are on the crystal's structure and ground state.", "The gap of a halide in r²SCAN is typically 25 to 35% too narrow, by our tests."], "values": {"electronic_permittivity": 2.37, "refractive_index": 1.54, "principal_refractive_indices": [1.538, 1.538, 1.545], "birefringence": 0.008, "reflectance_below_the_gap": 0.045, "electronic_polarisability_Å3_per_formula_unit": 3.06, "electronic_permittivity_tensor": [[2.36, 0, 0], [0, 2.36, 0], [0, 0, 2.39]], "born_charges_e": [{"site": "Li", "mean": 1.03, "tensor": [[1.02, 0, 0], [0, 1.02, 0], [0, 0, 1.04]]}, {"site": "Cl", "mean": -1.03, "tensor": [[-1.02, 0, 0], [0, -1.02, 0], [0, 0, -1.04]]}]}, "measured": ["Measured on LiCl (Fm-3m): electronic permittivity 2.7 (table mostly at 300 K).", "Measured on LiCl (Fm-3m): electronic permittivity 2.75 (optical).", "Measured on LiCl (Fm-3m): electronic permittivity 2.75.", "Measured on LiCl (NaCl type, Fm-3m): refractive index 1.662 (at 589 nm, 291 K).", "Measured on LiCl (Fm-3m): refractive index 1.662 (at 589 nm, 298 K)."], "structure": {"cell": {"a": 3.895, "c": 6.227}, "sites": [["Li", "2b", "1/3", "2/3", 0], ["Cl", "2b", "1/3", "2/3", 0.3811]], "relaxed_in": "r²SCAN", "starting_structure": "a calculated one from the Materials Cloud three-dimensional crystals database, as copied in the data set Massive Atomic Diversity"}, "ground_state": {"method": "r²SCAN", "program": "dft", "energy_above_hull_meV_per_atom": 0, "magnetic_order": "none"}, "run_times": {"this_property": ["HSE06 single point (4 atoms, 48 k-points): 6 s on 16 vCPUs (AMD EPYC).", "HSE06 DFPT permittivity and Born charges with their ground state (4 atoms, 48 k-points, further k-points of its own for the field's response): 17 s on 16 vCPUs (AMD EPYC).", "Together these used 6.1 vCPU-minutes."]}}